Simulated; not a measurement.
{"material": "Cu3Au", "structure_type": "space group Pm-3m", "space_group": "Pm-3m (221)", "method": "Plane-wave PAW DFT, on a perfect, fully ordered crystal. r²SCAN, PBEsol and RPBE each relaxed it at 0 K within its space group, and searched its primitive cell for a lower electronic or magnetic state. Each keeps its own lattice. The main method is r²SCAN, whose lattice and moments any further method takes, with no such search. Spin–orbit coupling is left out unless it's named. Each film or square line is a flawless single crystal at 295 K, with the bulk's bands, and with walls that are assumed to scatter every electron diffusely. Grain boundaries, liners, surface states and confinement are left out, so the narrowest widths only show that model's limit. It's solved in the relaxation-time approximation, in which each state takes the transport time of the nearest patch of the Fermi surface in the bulk's full Boltzmann solution for scattering by phonons. A mean is over 192 evenly spread orientations, as for long grains in series.", "lab_check": "This model passed its lab check on elemental metals' films. With diffuse faces the main method differed from 16 measured rises in resistivity of thin single-crystal films, of 6 elemental metals and nearly all from one laboratory, by 39% on average (12 too low), where our limit for passing is 50%, and gave about half of the one magnet's. It differed from 12 less certain values by a factor of 1.5 on average. An earlier study of this model missed a stricter limit on more films. Lines are unchecked. No compound has a firm check.", "conventional_cell_by_method": {"r²SCAN": {"a_A": 3.7339}, "PBEsol": {"a_A": 3.7131}, "RPBE": {"a_A": 3.8224}}, "primitive_cell_in_r²SCAN": {"vectors_A": [[3.7339, 0.0, 0.0], [0.0, 3.7339, 0.0], [0.0, 0.0, 3.7339]], "fractional_sites": [["Cu", 0.0, 0.5, 0.5], ["Cu", 0.5, 0.0, 0.5], ["Cu", 0.5, 0.5, 0.0], ["Au", 0.0, 0.0, 0.0]]}, "largest_difference_from_a_fuller_solution_on_the_Cartesian_axes_at_5_to_20_nm_percent": {"r²SCAN": 0.6, "PBEsol": 0.4, "RPBE": 0.8, "r²SCAN with spin–orbit coupling": 0.4}, "widths_nm": [2, 3, 4, 5, 7, 10, 15, 20, 30, 50], "mean_resistivity_uohm_cm": {"r²SCAN": {"bulk": 3.09, "film": [20.7, 15.5, 12.8, 11.1, 9.04, 7.41, 6.06, 5.34, 4.6, 3.98], "line": [48.0, 33.2, 25.8, 21.3, 16.2, 12.3, 9.22, 7.67, 6.1, 4.85]}, "PBEsol": {"bulk": 3.12, "film": [21.1, 15.9, 13.1, 11.3, 9.23, 7.56, 6.18, 5.45, 4.68, 4.04], "line": [49.3, 34.1, 26.5, 21.9, 16.6, 12.6, 9.45, 7.85, 6.24, 4.94]}, "RPBE": {"bulk": 3.31, "film": [21.3, 16.0, 13.2, 11.5, 9.37, 7.7, 6.32, 5.59, 4.83, 4.2], "line": [48.9, 33.9, 26.4, 21.8, 16.6, 12.6, 9.51, 7.93, 6.35, 5.08]}, "r²SCAN with spin–orbit coupling": {"bulk": 3.51, "film": [22.4, 16.8, 13.9, 12.1, 9.88, 8.13, 6.68, 5.91, 5.11, 4.45], "line": [51.1, 35.5, 27.6, 22.9, 17.4, 13.3, 10.0, 8.37, 6.71, 5.37]}}, "least_and_most_of_the_orientations_tried_in_r²SCAN_uohm_cm": {"film": {"5 nm": [9.14, 14.8], "10 nm": [6.55, 9.04], "20 nm": [4.99, 6.02]}, "line": {"5 nm": [17.9, 25.4], "10 nm": [11.0, 14.1], "20 nm": [7.22, 8.4]}}, "by_top_face_in_r²SCAN_uohm_cm": {"(001), with the current along [100]": {"film": {"5 nm": 9.14, "10 nm": 6.66, "20 nm": 5.05}, "line": {"5 nm": 20.0, "10 nm": 11.6, "20 nm": 7.31}}, "(001), with the current at right angles to [100]": {"film": {"5 nm": 9.14, "10 nm": 6.66, "20 nm": 5.05}, "line": {"5 nm": 20.0, "10 nm": 11.6, "20 nm": 7.31}}, "(110), with the current along [001]": {"film": {"5 nm": 10.9, "10 nm": 7.31, "20 nm": 5.27}, "line": {"5 nm": 20.2, "10 nm": 11.7, "20 nm": 7.39}}, "(110), with the current at right angles to [001]": {"film": {"5 nm": 14.8, "10 nm": 9.04, "20 nm": 6.02}, "line": {"5 nm": 21.8, "10 nm": 12.4, "20 nm": 7.72}}, "(111), with the current along [10-1]": {"film": {"5 nm": 12.5, "10 nm": 7.86, "20 nm": 5.5}, "line": {"5 nm": 21.9, "10 nm": 12.5, "20 nm": 7.72}}, "(111), with the current at right angles to [10-1]": {"film": {"5 nm": 12.5, "10 nm": 7.86, "20 nm": 5.5}, "line": {"5 nm": 21.6, "10 nm": 12.4, "20 nm": 7.75}}}, "mean_resistivity_of_a_10_nm_line": {"range_across_methods_as_percent_of_their_mean": 7.8, "over_copper's_in_the_same_functional": {"r²SCAN": 1.51, "PBEsol": 1.57, "RPBE": 1.46, "r²SCAN with spin–orbit coupling": 1.64}}, "mean_resistivity_of_a_5_nm_line": {"range_across_methods_as_percent_of_their_mean": 7.0, "over_copper's_in_the_same_functional": {"r²SCAN": 1.47, "PBEsol": 1.53, "RPBE": 1.41, "r²SCAN with spin–orbit coupling": 1.58}}, "run_times": ["r²SCAN relaxation of the crystal, with a search for lower electronic states, in the DFT code (4 atoms): 36 s on 32 vCPUs (AMD EPYC).", "PBEsol relaxation of the crystal, with a search for lower electronic states, in the DFT code (4 atoms): 50 s on 32 vCPUs (Intel Xeon).", "RPBE relaxation of the crystal, with a search for lower electronic states, in the DFT code (4 atoms): 25 s on 32 vCPUs (AMD EPYC 9755).", "r²SCAN phonons and phonon-limited resistivity, in the DFT code (4 atoms): 55 s on one H100.", "PBEsol phonons and phonon-limited resistivity, in the DFT code (4 atoms): 32 s on one H100.", "RPBE phonons and phonon-limited resistivity, in the DFT code (4 atoms): 35 s on one H100.", "r²SCAN with spin–orbit coupling phonons and phonon-limited resistivity, in the DFT code (4 atoms): 92 s on one H100."]}